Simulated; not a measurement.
{"property": "the formation energy and dipole of a step, from a vicinal face", "crystal": "fcc Rh", "terrace": "(110)", "step": "the step along [1-12]", "vicinal_face": "(13 11 -1)", "PBEsol_sizes_ang": {"terraces' width": 13.07, "step's period": 4.62, "step's height": 1.33}, "series": ["The step along [1-12] on Rh(110), by the terraces' width", "The step along [1-12] between (110) terraces, on the (13 11 -1) faces of fcc crystals, by the crystal"], "method": "Plane-wave PAW DFT in VASP 6.6.1, in r²SCAN+rVV10, PBEsol, RPBE and LDA, with the dataset Rh (made for PBE), a cutoff of 400 eV and 0.3 eV of first-order Methfessel–Paxton smearing, from which the energies are extrapolated to none. In rVV10, b is 11.95. PBEsol relaxed the atoms, keeping their symmetry, until no force passed 0.009 eV/Å, with rough real-space projectors and 16 k-points in the whole zone. Each method's energy is a single point on that structure, stretched to the method's own bulk lattice, on 75 k-points in PBEsol and as dense a mesh in the others. Each slab's energy includes a small correction for the truncation of its Ewald sum. The runs have no spin. There is no spin–orbit, zero-point or thermal term. No reconstruction was tried, though some real faces and edges have one.", "definitions": "A vicinal face is a regular staircase of terraces and steps, each one layer high. The step's energy is the face's energy less that of its terraces, for each period or length of step, so it includes the steps' interaction at this spacing. The terraces' part is read from a straight line through the energies of relaxed flat slabs of 6 to 19 layers, whose single points have 1080 k-points, at as many Rh atoms for the area projected on the terrace. That fit, and the mean that gives the terrace's work function, weight the thicker slabs more. The dipole is the fall in the work function from the flat terrace's, times the face's area for each period of step and the vacuum's permittivity, and is positive with its positive end outward. Each slab was cut from the bulk crystal with a centre of inversion, so that its two faces are alike, and no atom is held. Lengths are in Å, and atoms are listed from the outermost in. Neighbours are those within 3.20 Å as cut. An atom's move and the mean change in its distances to them are from the slab as cut. Its d centre is the mean energy of its filled d states, relative to the Fermi level.", "known_errors": "This method missed our check against 13 measured step energies, some of which are free energies at high temperature. r²SCAN+rVV10's median error was 17% (PBEsol 11%, LDA 14%, RPBE 41%), within our mark of 20%, but only 61% of clearly different pairs came in the right order, where we asked for 80%. Its eight values on Cu, Ag, Pt and Pb were all within 20%, and two on TiN(100) within 31%. On Nb(110) it was five times the measured value, whose surface probably held oxygen. Its dipoles were 28% under the measured one on Cu(111), and 76% under on Pt(111). In PBEsol tests, steps' energies on Cu(111), Cu(100), Ru(0001), Mo(110) and Ir(111) stayed within ±1.5% in slabs 16 to 24 Å thick. Al's were up to 17% higher at 18 Å than at 24 Å with a denser k-mesh and wider smearing, and their dipoles were up to 3.5 times as large, or of the other sign. From 24 to 36 Å, four of Al's then stayed within ±3%, though their dipoles still moved by 10 to 28%. One on Ir(110) varied by ±9% from 18 to 30 Å, one on Pb(100) by ±10% from 18 to 24 Å, and one on Pb(111) by ±13% from 18 to 36 Å. On wide terraces of Cu and Ag, a k-mesh 1.7 times as dense each way moved them by 1 to 3%. Relaxing in each method moved those on Cu, Ru, Mo and TiN(100) by at most 0.5%. None of 13 steps found a lower structure when shaken in a cell twice as long.", "step_energy_meV_per_period": {"r²SCAN+rVV10": 295, "PBEsol": 288, "RPBE": 232, "LDA": 299}, "step_energy_meV_per_ang": {"r²SCAN+rVV10": 63.5, "PBEsol": 62.2, "RPBE": 49.1, "LDA": 65.1}, "agreement": "The methods agree on its sign, and their range is 24% of their mean.", "changes_in_PBEsol's_energy_per_period_in_numerical_checks": {"a slab about 13 Å thick in place of 18": "+47 meV (16%)", "a k-mesh about 1.25 times as coarse each way": "+3 meV (1%)", "the two flat slabs of the nearest thicknesses in place of the line through all": "+0 meV (0%)"}, "trial_with_spin": "In r²SCAN+rVV10, on the relaxation's k-mesh and begun with 1 μB on each transition-metal atom, the thinner slab kept up to 0.76 μB on an atom, and changed in energy by -57 meV for each period of step, with its terrace and all that lies beneath.", "vicinal_face's_surface_energy_J_per_m2": {"r²SCAN+rVV10": 3.068, "PBEsol": 2.937, "RPBE": 2.19, "LDA": 3.151}, "vicinal_face's_work_function_eV": {"PBEsol": 4.69, "RPBE": 4.41, "LDA": 4.96}, "step_dipole_debye_per_period": {"PBEsol": -0.002, "RPBE": -0.014, "LDA": 0.003}, "left_out": "That work function and the dipole aren't given in r²SCAN+rVV10, where the runs met their tolerance on the energy before the densities had settled enough for those.", "change_in_PBEsol's_dipole_on_the_thinner_slab": "-0.076 debye", "in_PBEsol": {"missing_neighbours_per_period_beyond_the_terraces'": 1.0, "estimate_from_the_terrace's_energy_and_square_roots_of_neighbour_counts_meV_per_period": 314, "fall_in_the_step's_energy_by_relaxation_meV_per_period": 23, "slab": {"face": "(13 11 -1)", "atoms": {"Rh": 81}, "thickness_in_the_terrace's_layers": 13.5, "cell_ang": [[4.622, 0.0, 0.0], [2.311, 13.141, 0.0], [0.0, 0.0, 29.7]], "upper_face's_atoms_that_lack_neighbours": ["Rh at 1.50 7.82 23.54; 6 neighbours; moved by -0.04 -0.04 -0.16; bonds -3.0%; d centre -2.24 eV", "Rh at 4.61 5.70 23.35; 7 neighbours; moved by -0.02 +0.01 -0.13; bonds -2.2%; d centre -2.40 eV", "Rh at 3.08 3.54 23.14; 7 neighbours; moved by +0.00 +0.01 -0.12; bonds -2.1%; d centre -2.39 eV", "Rh at 1.54 1.35 22.92; 7 neighbours; moved by +0.00 +0.00 -0.12; bonds -2.0%; d centre -2.37 eV", "Rh at 2.32 12.33 22.70; 7 neighbours; moved by +0.01 +0.00 -0.11; bonds -2.1%; d centre -2.39 eV", "Rh at 5.41 10.14 22.52; 8 neighbours; moved by +0.02 -0.03 -0.07; bonds -1.4%; d centre -2.51 eV", "Rh at 3.83 8.01 22.37; 10 neighbours; moved by -0.02 +0.02 +0.00; bonds -0.6%; d centre -2.78 eV", "Rh at 2.31 5.80 22.15; 11 neighbours; moved by +0.00 -0.02 +0.00; bonds -0.8%; d centre -3.04 eV", "Rh at 0.77 3.64 21.96; 11 neighbours; moved by +0.00 -0.01 +0.03; bonds -0.6%; d centre -3.02 eV", "Rh at 3.85 1.48 21.74; 11 neighbours; moved by +0.00 -0.01 +0.03; bonds -0.5%; d centre -3.02 eV", "Rh at 4.64 12.44 21.53; 11 neighbours; moved by +0.01 -0.03 +0.04; bonds -0.4%; d centre -2.99 eV", "Rh at 3.10 10.29 21.30; 11 neighbours; moved by +0.02 -0.01 +0.03; bonds -0.3%; d centre -2.98 eV"]}}, "terrace's_surface_energy_J_per_m2": {"r²SCAN+rVV10": 3.007, "PBEsol": 2.876, "RPBE": 2.143, "LDA": 3.087}, "terrace's_work_function_eV": {"r²SCAN+rVV10": 4.63, "PBEsol": 4.69, "RPBE": 4.4, "LDA": 4.96}, "bulk_lattices_ang": {"r²SCAN+rVV10": {"a": 3.795}, "PBEsol": {"a": 3.774}, "RPBE": {"a": 3.848}, "LDA": {"a": 3.754}}, "doubts": ["Some of these results are doubtful; see the notes after them."], "notes_on_the_results": {"doubts": ["A numerical check moves PBEsol's 288 meV by 47 meV, so the values may be off by about as much.", "In r²SCAN+rVV10, spin lowers the thinner slab by 57 meV for each period of step, so that method's values, which are without spin, aren't of its lowest state. The other methods weren't tried with spin.", "The thinner slab moves PBEsol's dipole of -0.002 debye by 0.076, so the dipoles are only rough."]}, "run_times": ["r²SCAN+rVV10 fit of a bulk lattice, in VASP (1 atoms): 94 s on 16 vCPUs (AMD EPYC).", "PBEsol fit of a bulk lattice, in VASP (1 atoms): 28 s on 16 vCPUs (Intel Xeon).", "RPBE fit of a bulk lattice, in VASP (1 atoms): 28 s on 16 vCPUs (AMD EPYC).", "LDA fit of a bulk lattice, in VASP (1 atoms): 46 s on 16 vCPUs (AMD EPYC).", "PBEsol relaxation of a slab, in VASP, 2 runs (58 to 81 atoms): 1,293 to 3,353 s each on 32 vCPUs (AMD EPYC).", "r²SCAN+rVV10 single point of a slab, in VASP, 3 runs (58 to 81 atoms): 712 to 10,286 s each on 32 vCPUs (AMD EPYC, Intel Xeon).", "PBEsol relaxation of a slab, in VASP, 14 runs (6 to 19 atoms): 149 to 2,265 s each on 16 vCPUs (AMD EPYC, Intel Xeon).", "r²SCAN+rVV10 single point of a slab, in VASP, 14 runs (6 to 19 atoms): 503 to 4,604 s each on 16 vCPUs (AMD EPYC, Intel Xeon).", "PBEsol single point of a slab, in VASP, 3 runs (58 to 81 atoms): 3,100 to 10,247 s each on 32 vCPUs (AMD EPYC, Intel Xeon).", "PBEsol single point of a slab, in VASP, 14 runs (6 to 19 atoms): 206 to 2,287 s each on 16 vCPUs (AMD EPYC, Intel Xeon).", "RPBE single point of a slab, in VASP (81 atoms): 5,316 s on 32 vCPUs (AMD EPYC).", "RPBE single point of a slab, in VASP, 14 runs (6 to 19 atoms): 170 to 1,682 s each on 16 vCPUs (AMD EPYC).", "LDA single point of a slab, in VASP (81 atoms): 5,321 s on 32 vCPUs (AMD EPYC).", "LDA single point of a slab, in VASP, 14 runs (6 to 19 atoms): 179 to 2,414 s each on 16 vCPUs (AMD EPYC, Intel Xeon)."]}